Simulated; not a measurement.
{"formula": "ZnS", "space_group": "P3m1", "property": "refractive index and optical absorption", "method": {"name": "r²SCAN by independent particles, moved to HSE06's gap, without excitons, local fields, phonons or spin–orbit coupling", "program": "dft", "known_error": "In our tests on 54 crystals with direct gaps over 1.2 eV, it missed the refractive index measured below the gap by 3% on average, while Abbe numbers were about a quarter too high, and absorption near the edge was often only half the measured."}, "notes": ["The onsets share the error of HSE06's gap. In our tests on 150 semiconductors to which it gave 1 to 4 eV, HSE06 missed the measured gap by 0.3 eV on average, and was up to about 1 eV too narrow in ionic ones.", "The remaining notes are on the crystal's structure and ground state.", "The gap in r²SCAN is typically 20 to 30% too narrow, by our tests."], "structure": {"cell": {"a": 3.81, "c": 56.044}, "sites": [["Zn", "1a", 0, 0, 0], ["Zn", "1a", 0, 0, 0.1112], ["Zn", "1a", 0, 0, 0.2778], ["Zn", "1a", 0, 0, 0.4444], ["Zn", "1a", 0, 0, 0.6666], ["Zn", "1a", 0, 0, 0.7778], ["Zn", "1b", "1/3", "2/3", 0.0556], ["Zn", "1b", "1/3", "2/3", 0.2222], ["Zn", "1b", "1/3", "2/3", 0.3888], ["Zn", "1b", "1/3", "2/3", 0.5555], ["Zn", "1b", "1/3", "2/3", 0.7222], ["Zn", "1b", "1/3", "2/3", 0.8889], ["Zn", "1c", "2/3", "1/3", 0.1667], ["Zn", "1c", "2/3", "1/3", 0.3333], ["Zn", "1c", "2/3", "1/3", 0.4999], ["Zn", "1c", "2/3", "1/3", 0.6111], ["Zn", "1c", "2/3", "1/3", 0.8333], ["Zn", "1c", "2/3", "1/3", 0.9445], ["S", "1a", 0, 0, 0.0416], ["S", "1a", 0, 0, 0.1528], ["S", "1a", 0, 0, 0.3194], ["S", "1a", 0, 0, 0.486], ["S", "1a", 0, 0, 0.7082], ["S", "1a", 0, 0, 0.8194], ["S", "1b", "1/3", "2/3", 0.0973], ["S", "1b", "1/3", "2/3", 0.2639], ["S", "1b", "1/3", "2/3", 0.4305], ["S", "1b", "1/3", "2/3", 0.5972], ["S", "1b", "1/3", "2/3", 0.7639], ["S", "1b", "1/3", "2/3", 0.9306], ["S", "1c", "2/3", "1/3", 0.2084], ["S", "1c", "2/3", "1/3", 0.3749], ["S", "1c", "2/3", "1/3", 0.5415], ["S", "1c", "2/3", "1/3", 0.6527], ["S", "1c", "2/3", "1/3", 0.8749], ["S", "1c", "2/3", "1/3", 0.9861]], "relaxed_in": "r²SCAN", "starting_structure": "a calculated one from the Materials Project"}, "values": {"refractive_index_at_long_wavelengths": 2.28, "electronic_permittivity": 5.21, "refractive_index_at_589_nm": 2.37, "birefringence_at_long_wavelengths": 0.004, "birefringence_at_589_nm": 0.005, "abbe_number": 20, "onset_of_direct_absorption_at_1_per_μm_eV": 3.42, "onset_above_band_gap_eV": 0.03, "onset_of_direct_absorption_at_10_per_μm_eV": 4.6, "direct_absorption_at_589_nm_per_μm": 0, "efficiency_of_an_ideal_solar_cell_0.5_μm_thick_by_direct_absorption_percent": 1.6}, "measured": ["Measured on ZnS (zincblende, F-43m): electronic permittivity 5.07.", "Measured on ZnS (phase not stated): electronic permittivity 5.13 (single crystal, square of refractive index extrapolated to long wavelength, prism refraction).", "Measured on ZnS (phase not stated): electronic permittivity 5.07 (300 K).", "Measured on ZnS (zincblende, F-43m): refractive index 2.37 (average index).", "Measured on ZnS (F-43m): refractive index 2.37 (at 589 nm).", "Measured on ZnS (phase not stated): refractive index 2.4 (approximate).", "Measured on ZnS (wurtzite, P63mc): size of the birefringence 0.02.", "Measured on ZnS (wurtzite, P63mc): size of the birefringence 0.004 (single crystal, at 1400 nm)."], "ground_state": {"method": "r²SCAN", "program": "dft", "energy_above_hull_meV_per_atom": 0, "magnetic_order": "none"}, "notes_on_the_results": {"notes": ["Every transition is moved up by 0.67 eV, which makes the least direct gap 3.39 eV, as in HSE06. That is also its band gap.", "The transition across r²SCAN's least direct gap, at Γ, is allowed: its Kane energy 2|p|²/m is 11.10 eV, as a mean over polarisations. That is summed over the 7 transitions within about 0.03 eV of the lowest.", "The polarisations' onsets lie close together: their spread, from where one reaches 1 per μm to where all do, is 0.02 eV.", "Up to 10 eV, the mean ε₂, smoothed by 0.1 eV, has peaks of 15 at 7.1 eV and 8.9 at 8.8 eV."]}, "run_times": {"this_property": ["HSE06 single point with band energies (36 atoms, 36 k-points, bands at 1 k-point): 53 s on 32 vCPUs (AMD EPYC).", "r²SCAN single point with independent-particle optics (36 atoms, 64 k-points, 298 bands, k·p interpolation between the k-points): 62 s on 16 vCPUs (AMD EPYC).", "r²SCAN single point with independent-particle optics (36 atoms, 64 k-points, 1 k-point for the optics, 64 empty bands): 37 s on 16 vCPUs (AMD EPYC).", "Together these used 55 vCPU-minutes."]}}